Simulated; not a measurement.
{"formula": "Rb4Zr6CCl18", "space_group": "C2/m", "property": "orbital make-up of the electronic states", "method": {"name": "r²SCAN+rVV10, with Löwdin's projections of the states", "program": "our DFT code", "known_error": "In our tests on 61 crystals, our DFT code and VASP agreed within 0.05 eV on a centre and 1 point on a share nine times in ten, but another choice of orbitals often changes a share by 10 to 60% of itself, and typically moves a centre by 0.1 eV, or by 0.3 for an early metal's d and 0.7 for a metal's p."}, "notes": ["Our DFT code projects the states on free atoms' orbitals, made orthogonal by Löwdin's method, and our own script averages over energy, so counts and shares are approximate.", "A shell's centre is the mean energy of the middle 80% of its filled states, over all its element's atoms, and its marks are the means around their 10% and 90% points. Its count includes its share of the bonds, so a formally empty shell has one too.", "Energies are from the valence-band top, and states are counted down to −17 eV. A shell may have gaps between its marks, so its centre is a mean and needn't be a level. Weight in a distant band can pull a mark far out, and the centre too.", "The shares of the highest filled and the lowest empty state are means over any states that are degenerate with them. Those within 0.3 eV can differ, since a flatter band nearby can outweigh that state.", "The rest of the states lies in shells that aren't named, such as most elements' outer s, or in no orbital, as between the atoms. Most metals' empty p shells aren't projected on, so their neighbours' counts and shares take in part of that weight.", "These states are calculated without spin–orbit coupling, which would split Rb 4p.", "The remaining notes are on the crystal's structure and ground state.", "The gap of a halide in r²SCAN+rVV10 is typically 25 to 35% too narrow, by our tests."], "structure": {"cell": {"a": 10.628, "b": 16.841, "c": 9.65, "beta": 115.7}, "sites": [["Rb", "8j", 0.0995, 0.3398, 0.3133], ["Zr", "4i", 0.1165, 0, 0.8473], ["Zr", "8j", 0.1475, 0.0959, 0.1522], ["C", "2a", 0, 0, 0], ["Cl", "4g", 0, 0.2131, 0], ["Cl", "4i", 0.2509, 0, 0.6808], ["Cl", "4i", 0.3293, 0, 0.3351], ["Cl", "8j", 0.0333, 0.1074, 0.3326], ["Cl", "8j", 0.1852, 0.2944, 0.672], ["Cl", "8j", 0.2067, 0.3928, 0.9992]], "relaxed_in": "r²SCAN+rVV10", "starting_structure": "a calculated one from the Materials Project"}, "values": {"filled_shells": {"Rb 4p": {"electrons_per_atom": 6.0, "centre_eV": -10.6, "lower_mark_eV": -10.7, "upper_mark_eV": -10.5}, "Zr 4d": {"electrons_per_atom": 2.8, "centre_eV": null, "lower_mark_eV": null, "upper_mark_eV": -0.1}, "C 2p": {"electrons_per_atom": 3.3, "centre_eV": -3.17, "lower_mark_eV": -4.5, "upper_mark_eV": -2.4}, "Cl 3p": {"electrons_per_atom": 5.5, "centre_eV": -3.96, "lower_mark_eV": -5.4, "upper_mark_eV": -2.5}}, "shares_within_0.3_eV_of_the_valence_band_top_percent": {"Zr 4d": 84, "Cl 3p": 13, "the rest": 3}, "shares_within_0.3_eV_of_the_conduction_band_bottom_percent": {"Zr 4d": 69, "Cl 3p": 23, "the rest": 7}, "shares_of_the_highest_filled_state_percent": {"Zr 4d": 83, "Cl 3p": 15, "the rest": 3}, "shares_of_the_lowest_empty_state_percent": {"Zr 4d": 69, "Cl 3p": 23, "the rest": 8}}, "ground_state": {"method": "r²SCAN+rVV10", "program": "our DFT code", "energy_above_hull_meV_per_atom": 0, "magnetic_order": "none"}, "notes_on_the_results": {"notes": ["Part of Zr 4d lies far down, among the s bands, which pull its lower mark down to −10.4 eV, and can pull its centre too, which comes out at −3.34 eV, so neither is given as a value.", "The highest energy at which Rb 4p holds most of the states is −10.43 eV, and the next band begins 4.50 eV above that."]}, "run_times": {"this_property": ["Our DFT code, r²SCAN+rVV10 single point with density of states (29 atoms, 3×3×3 k-mesh, 7×7×7 k-mesh for the density of states): 1.9 min on 16 vCPUs (AMD EPYC)."]}}